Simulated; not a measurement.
{"property": "energy of a planar fault", "host": "InP", "host_structure": "zinc-blende", "fault": "intrinsic stacking fault on (1 1 1)", "condition": "2×10²⁰ free electrons per cm³", "series": ["The intrinsic stacking fault on (1 1 1) in zinc-blende InP, by free carriers"], "definition": "The energy is the excess over the perfect crystal, for each unit of the fault's area. The carriers have a uniform background of opposite charge in place of dopants, in the neutral crystal's lattice. The smearing weakens their binding, and a deep level can draw only on the carriers of this short cell.", "method": "r²SCAN, with plane waves and PAW, in a periodic cell of 28 atoms with no vacuum, and one fault in its 48 Å. The stacking defines the structure, so none was searched for. The atoms and the cell relaxed along the normal, keeping the threefold symmetry. The plane waves faded out smoothly about a cutoff of 360 eV, with Gaussian smearing of 0.1 eV, and energies are taken to zero width. It was relaxed on 12×12×1 k-points, and its energy is on 24×24×2. The DFT code's search for lower electronic states ran on each final structure, and included magnetic ones. HSE06, PBEsol and LDA repeated it as single points on r²SCAN's structures, at 300, 300 and 300 eV. The structures were scaled by 0.995 for PBEsol and 0.987 for LDA, which brings the pure host to that functional's own volume. HSE06 took the coarser mesh, and its energies add r²SCAN's change from that to the finer one. There is no spin–orbit coupling, and no vibration or temperature. Neighbours are listed out to 3.12 Å, or to 1.22 times the nearest one's distance if that is more.", "known_errors": "Against measured intrinsic, I2 and single Shockley faults in 20 semiconductors, the median error was 10% (6 mJ/m²) in r²SCAN, 11% in HSE06, 18% in PBEsol and 29% in LDA. r²SCAN missed by a factor of 1.7 to 4.6 in ZnO, where it was low, and in GaN, InN, BeO, ZnS and ZnSe, where it was high. Other stackings' energies weren't checked. Cells half as long again moved 14 faults' energies by 1.2 mJ/m² (0.5%) on average, and at most by 9 (2.5%). The effect of strain or of carriers hasn't been checked against measurements.", "fault_energy_mJ_per_m2": {"r2SCAN": 21.8, "HSE06": 19.4, "PBEsol": 21.1, "LDA": 24.0}, "agreement": "The methods agree on the sign. They span 4.6, or 21% of their mean size.", "at_the_fault_r2SCAN": {"energy_for_each_cell_of_the_plane_meV": 20.5, "area_of_that_cell_ang2": 15.11, "on_the_coarser_mesh_mJ_per_m2": 21.4, "expansion_along_the_normal_ang": 0.01, "layers_by_cubic_or_hexagonal_stacking": "cccccchhcccccc", "nearest_inequivalent_atoms": [{"element": "P", "height_ang": -3.85, "stacking": "cubic", "neighbours_ang": "4 In at 2.558", "bader_charge_e": -0.98}, {"element": "In", "height_ang": -2.99, "stacking": "hexagonal", "neighbours_ang": "3 P at 2.558, 1 P at 2.564", "bader_charge_e": 0.97}, {"element": "P", "height_ang": -0.43, "stacking": "hexagonal", "neighbours_ang": "3 In at 2.558, 1 In at 2.564", "bader_charge_e": -0.99}, {"element": "In", "height_ang": 0.43, "stacking": "hexagonal", "neighbours_ang": "3 P at 2.558, 1 P at 2.564", "bader_charge_e": 0.98}, {"element": "P", "height_ang": 2.99, "stacking": "hexagonal", "neighbours_ang": "3 In at 2.557, 1 In at 2.564", "bader_charge_e": -0.98}, {"element": "In", "height_ang": 3.84, "stacking": "cubic", "neighbours_ang": "4 P at 2.557", "bader_charge_e": 0.98}]}, "perfect_crystal_r2SCAN": {"space_group": "F-43m (216)", "unstrained_cell_to_which_the_indices_refer": {"a_ang": 5.907, "b_ang": 5.907, "c_ang": 5.907, "alpha": 90.0, "beta": 90.0, "gamma": 90.0}, "bulk_modulus_at_fixed_shape_and_sites_GPa": 68, "unstrained_gap_eV": 1.03, "atoms": [{"element": "P", "neighbours_ang": "4 In at 2.558", "bader_charge_e": -0.98}, {"element": "In", "neighbours_ang": "4 P at 2.558", "bader_charge_e": 0.97}]}, "structure_r2SCAN": {"space_group": "P3m1 (156)", "cell_ang": [[4.177, 0.0, 0.0], [2.088, 3.617, 0.0], [0.0, 0.0, 47.755]], "atoms_ang": ["In 0.000 0.000 -0.005", "P 0.000 0.000 2.552", "In 4.177 2.411 3.405", "P 4.177 2.411 5.963", "In 2.088 1.206 6.815", "P 2.088 1.206 9.373", "In 0.000 0.000 10.226", "P 0.000 0.000 12.784", "In 4.177 2.411 13.636", "P 4.177 2.411 16.194", "In 2.088 1.206 17.046", "P 2.088 1.206 19.603", "In 0.000 0.000 20.457", "P 0.000 0.000 23.022", "In 2.088 1.206 23.875", "P 2.088 1.206 26.439", "In 0.000 0.000 27.289", "P 0.000 0.000 29.847", "In 4.177 2.411 30.698", "P 4.177 2.411 33.256", "In 2.088 1.206 34.108", "P 2.088 1.206 36.666", "In 0.000 0.000 37.518", "P 0.000 0.000 40.076", "In 4.177 2.411 40.929", "P 4.177 2.411 43.486", "In 2.088 1.206 44.339", "P 2.088 1.206 46.897"]}, "run_times": ["r²SCAN relaxation of the perfect crystal, in the DFT code (2 atoms): 7 s on 8 vCPUs (AMD EPYC).", "r²SCAN relaxation of a fault, with single points of it and of the perfect crystal, in the DFT code (28 atoms): 300 s on 16 vCPUs (AMD EPYC).", "HSE06 single points on r²SCAN's structures, in the DFT code (28 atoms): 878 s on 16 vCPUs (Intel Xeon).", "PBEsol search for the perfect crystal's volume, in the DFT code (2 atoms): 4 s on 8 vCPUs (AMD EPYC).", "PBEsol single points on r²SCAN's structures, in the DFT code (28 atoms): 447 s on 16 vCPUs (Intel Xeon).", "LDA search for the perfect crystal's volume, in the DFT code (2 atoms): 4 s on 8 vCPUs (AMD EPYC).", "LDA single points on r²SCAN's structures, in the DFT code (28 atoms): 369 s on 16 vCPUs (Intel Xeon)."]}